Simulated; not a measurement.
{"formula": "FeIr3Zn2", "space_group": "Cmmm", "property": "magnetic ground state among collinear orders", "method": {"name": "r²SCAN", "program": "dft", "known_error": "On metals of V to Ni other than oxides and halides in our tests, it told rightly whether a magnet has a net moment or is an antiferromagnet in 82 of 96, made strong magnets' net moments 14% too large on average, and gave moments to 13 of 22 that have no magnetic order. Its competing phases and elements may have used any of our builds. Put on one zero, their energies agreed within 0.13 meV per atom in nine of ten, but about one magnetic run in fifty ended in another state."}, "notes": ["The moments are spins alone, and a site's is that within a sphere whose radius is about 0.4 of its atom's shortest bond.", "A label such as Ir2 counts that element's sites, in the structure's order.", "The values with spin–orbit coupling rest on a further run, with no atom moved and the spins started along c. All the others leave it out.", "r²SCAN puts the magnetic metals Cr, Fe and Co too low in energy beside many of their compounds, so one that has been made can seem unstable, most of all where that element is among its competing phases.", "Plain r²SCAN's moments in the antiferromagnetic metals that we tested were about right where the measured ones are large, but 1 to 2 μB too high where those are about 2 μB or less. Plain r²SCAN also gives moments, small or large, to many metals that have no magnetic order."], "caution": "Some of these results are doubtful; see the notes after them.", "values": {"magnetic_order": "antiferromagnetic", "kind_of_order_is_decided_in_this_method": false, "net_moment_μB_per_formula_unit": 0.0, "site_moments_μB": {"Fe": [3.37, -3.37], "Ir2": [0.39, -0.39]}, "with_spin_orbit": {"sizes_of_spin_moments_μB": {"Fe": 3.35, "Ir": {"from": 0.0, "to": 0.38}}}, "without_it_on_the_same_k_points": {"sizes_of_spin_moments_μB": {"Fe": 3.37, "Ir": {"from": 0.0, "to": 0.39}}}, "list_of_orders": [{"order": "the ground state's order (spins opposed in none of the Fe–Fe pairs at 3.03 Å, all at 4.20 Å, none at 4.24 Å and all at 6.00 Å)", "energy_meV_per_magnetic_atom": -5.5}, {"order": "parallel spins", "energy_meV_per_magnetic_atom": 0}, {"order": "spins opposed in none of the Fe–Fe pairs at 3.03 Å, all at 4.20 Å, none at 4.24 Å and none at 6.00 Å", "energy_meV_per_magnetic_atom": 3.0}, {"order": "spins opposed in none of the Fe–Fe pairs at 3.03 Å, none at 4.20 Å, none at 4.24 Å and all at 6.00 Å", "energy_meV_per_magnetic_atom": 8.1}, {"order": "spins opposed in all of the Fe–Fe pairs at 3.03 Å, all at 4.20 Å, none at 4.24 Å and all at 6.00 Å", "energy_meV_per_magnetic_atom": 73}]}, "structure": {"cell": {"a": 4.238, "b": 12.738, "c": 5.994}, "sites": [["Fe", "4i", 0, 0.165, 0], ["Ir", "4k", 0, 0, 0.2494], ["Ir", "8n", 0, 0.3324, 0.2459], ["Zn", "2b", 0.5, 0, 0], ["Zn", "2c", 0.5, 0, 0.5], ["Zn", "4j", 0, 0.1671, 0.5]], "relaxed_in": "r²SCAN", "starting_structure": "a calculated one from the Alexandria database"}, "ground_state": {"method": "r²SCAN", "program": "dft", "energy_above_hull_meV_per_atom": 22}, "notes_on_the_results": {"notes": ["By their coarse meshes of k-points, the list's energies can be several meV off.", "The magnetic order is undecided, since the lowest states are too close to rank with confidence. One of them has a net moment of 4.3 μB per formula unit, and the values are for another. Spins are parallel out to 3.03 Å, and opposed in all of the Fe–Fe pairs at 4.20 Å and in none at 4.24 Å.", "This is the lowest state found from 15 collinear starts. The list's distances and energies, per Fe, are from rougher runs with fewer k-points, on the structure relaxed from parallel spins. With the two compared states relaxed and with the full k-points, this state lies 3.6 meV per Fe below parallel spins. The list leaves out further states, from +59 up."]}}